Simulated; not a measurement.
{"formula": "CsAgF3", "space_group": "I4/mcm", "property": "effective masses", "method": {"name": "r²SCAN without spin–orbit coupling or phonons, as the bare bands' conductivity masses, averaged over each edge's carriers at 300 K", "program": "The DFT code and BoltzTraP2 26.3.1", "known_error": "We have no test on magnets, whose masses depend strongly on the functional."}, "notes": ["A carrier's mass is the harmonic mean over directions.", "The distance to the next band is the least at one k-point, among the states within 0.1 eV of the edge.", "The moments are held in their order, which a real crystal may have lost at 300 K. Another order, even of nearly the same energy, can halve or double a heavy mass.", "Values are capped at 50 mₑ. A heavier mass is only rough, and the interpolation's noise can make it far too light.", "The remaining notes are on the crystal's structure and ground state.", "r²SCAN can choose the wrong magnetic order, or give one to a crystal that really has none."], "caution": "Some of these results are doubtful; see the notes after them.", "structure": {"cell": {"a": 6.451, "c": 8.585}, "sites": [["Cs", "4a", 0, 0, 0.25], ["Ag", "4d", 0, 0.5, 0], ["F", "4b", 0, 0.5, 0.25], ["F", "8h", 0.2279, 0.7279, 0]], "relaxed_in": "r²SCAN", "starting_structure": "a measured one from the Crystallography Open Database"}, "values": {"electron_mass_mₑ": 0.7, "electron_masses_by_direction_mₑ": {"in the ab plane": 4.7, "along c": 0.26}, "electron_density_of_states_mass_mₑ": 4.3, "effective_density_of_conduction_states_at_300_K_per_cm3": 2.2e+20, "distance_to_the_next_conduction_band_of_its_spin_eV": 0.0, "hole_mass_mₑ": 1.3, "hole_masses_by_direction_mₑ": {"in the ab plane": 0.84, "along c": "over 50"}, "hole_density_of_states_mass_mₑ": 2.4, "effective_density_of_valence_states_at_300_K_per_cm3": 9.4e+19, "distance_to_the_next_valence_band_of_its_spin_eV": 0.56}, "ground_state": {"method": "r²SCAN", "program": "dft", "energy_above_hull_meV_per_atom": 0, "magnetic_order": "antiferromagnetic"}, "notes_on_the_results": {"notes": ["Holes: 0.84 mₑ in the ab plane and 600 along c, with a harmonic mean of 1.26. Their density-of-states mass, with all bands and valleys, is 2.40 mₑ. At the edge's own wavevector, the next band of its spin lies 0.64 eV lower. Among the states within 0.1 eV of the edge, that vertical distance falls to about 0.56 eV.", "The gap of these bands, 0.22 eV, is well under HSE06's, 1.97, so a light band's mass is probably too light.", "The magnetic cell is twice as large as the crystal's primitive cell. That folds the bands, so the next band can be the same one, brought from another wavevector.", "The remaining notes are on the crystal's structure and ground state.", "Without a U, the gap in r²SCAN of a compound with moments on an open d shell can be several times too narrow."]}, "run_times": {"this_property": ["r²SCAN single point with band energies, 7 runs (20 atoms, 256 k-points, spin-polarised): from 14 s (bands at 2 k-points) to 49 s (bands at 320 k-points) on 16 vCPUs (AMD EPYC), summing to 4.1 min.", "BoltzTraP2, band interpolation and Boltzmann transport (20 atoms, 8 bands, 619 irreducible k-points): 12 s on 4 vCPUs (AMD EPYC).", "Together these used 67 vCPU-minutes."]}}